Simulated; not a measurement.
{"film": "amorphous In–Ga oxide (In:Ga = 2:1)", "defect": "one H in an oxygen vacancy", "method": "Plane-wave PAW DFT in VASP 6.6.1, with the potentials In_d, Ga_d_GW, Zn, O and H, at 450 eV, in a periodic amorphous cell of about 72 metal atoms, made self-consistent at the one k-point (¼, ¼, ¼). Each run begins with a rough one in PBEsol, which in a charged cell gives a BRMIX warning, as it starts from neutral atoms. Every run is a single point at a structure that r²SCAN relaxed in our DFT code, in a cell that a learned potential had quenched. A defect's structure is a minimum from a search about one site. It needn't be the lowest there, nor its charge the stable one. The cell has one defect for about 100 O, and a uniform background cancels any charge. Its O are matched to the perfect film's by the least movement, which also names any vacant site, and a distance from the defect is from the nearest of that site and its H. r²SCAN and LAK are meta-GGAs, and HSE06 is a screened hybrid. A quadrupole coupling, as NMR sees it, is C_Q = eQV_zz/h, where V_zz is the largest principal value in size of the electric field gradient at the nucleus, with the atoms at rest and no spin. η is that tensor's asymmetry, from 0 to 1, and near 1 the sign of C_Q means little. Q is 2.85783 for ²H, −25.58 for ¹⁷O, 772 for ¹¹⁵In, 107 for ⁷¹Ga and 122 for ⁶⁷Zn, in mb (Pyykkö, Mol. Phys. 116, 1328, 2018), the last good to 8%. The cores are frozen, so their polarisation is left out. The atoms described are any H, any hydroxyl's O, the nearest metal to any H on metal and, where electrons are trapped, the nearby metal or pair of metals whose spheres gain most s electrons in r²SCAN. Beside an H, those must also match the metals that hold the electrons in our DFT code. If that leaves no O or no metal, the most changed one is added, which is that within 4 Å whose 1s level the defect moves most, up or down. In, Ga and Zn count as bonded to O within 2.65, 2.35 and 2.5 Å, and to H within 2.45, 2.2 and 2.25, and H to O within 1.3.", "film's_making": "The film is modelled by 8 cubic, periodic and stoichiometric cells of 180 atoms, with no surface and no hydrogen of their own. A learned potential cooled each from a melt, at 10 K/ps from 1,900 to 700 K, at no pressure. r²SCAN relaxed the cells to zero pressure, though a cube keeps a shear stress of about 1 GPa, and aged them: it put a vacancy (neutral, and +2) or a proton at each O, or a hydride beside each metal atom, relaxed, undid that and relaxed again, and kept any form that was over 0.04 eV lower with no O–O or metal–metal bond. A wider search can still find lower ones. A sputtered or ALD film isn't made so, and its structure may differ.", "known_errors": "Against PySCF's r²SCAN with all electrons in 11 small molecules, the gradients at In, Ga and Zn were on average 10 to 12% too small with the usual potentials, and 2 to 4% with semicore ones, which free the next s and p shells. With either they were about 4% too small at O, and 3% too large at H. In four cells of amorphous InGaZnO₄, semicore potentials raised In's by 10%, Ga's by 9% and Zn's by 4%. No value here is corrected for that. In five defects' cells with the usual potentials, a cutoff of 600 eV or four k-points moved an element's in r²SCAN by under 1% on average. No larger cell was tried, and no second code has repeated a film.", "lab_check": "Against seven measured couplings of Zn, Ga and O in crystalline oxides and hydroxides, r²SCAN's median miss was 20%, which misses our bar of 15%, LAK's 20% and HSE06's 18%. r²SCAN's were 20 to 26% too small at three Ga, 43% at the one Zn, and up to 17% too large at three O. With semicore potentials, which we tried afterwards, its median miss was 18%. We found none at In or H, or in a film.", "series": "Quadrupole couplings: single H atoms in oxygen vacancies in amorphous In–Ga oxide (In:Ga = 2:1)", "cell": {"name": "cell 2, site 110", "atoms_with_no_defect": "In48 Ga24 O108", "side_Å": 13.15, "film's_density_g/cm³": 6.44}, "charge": "−1", "hydrogen_is": "H on metal", "metals_about_the_vacant_site_in_the_perfect_film": "In2Ga", "atoms_within_4_Å_of_the_defect_or_described_below,_by_their_numbers_in_this_cell,_xyz_in_Å": "the vacant site: -0.06 -0.22 -0.33; H 179: 0.00 0.00 0.00; Ga 67: 0.15 1.55 -1.03; In 36: -0.37 -1.04 1.54; In 26: 1.41 -1.46 -1.68; O 126: 0.29 -2.58 -0.38; O 125: -1.39 1.09 -1.98; O 143: 1.66 0.79 -1.90; O 102: 0.08 2.47 0.62; O 86: 0.25 0.88 2.70; Ga 65: -1.20 1.91 1.94; O 153: -2.20 0.32 2.01; O 85: -2.03 -2.21 0.90; O 135: 1.68 -1.98 1.73; O 177: 0.20 -1.05 -3.35; In 43: -1.86 -0.65 -2.95; O 171: 3.02 0.65 0.97; O 131: -2.55 -2.10 -1.69; In 17: -3.41 -0.74 0.07; Ga 59: -1.43 -3.42 -0.52; In 25: 1.98 1.94 2.16; O 114: 3.25 -1.40 -0.71; O 138: -0.12 3.23 -1.93; In 7: 3.66 0.72 -0.97; Ga 56: 1.37 -3.63 0.89; O 160: -2.55 2.92 0.85; O 99: -0.39 -1.69 3.60; Ga 55: -3.47 1.91 -0.53", "about_this_form": ["A wider search in r²SCAN has since found a lower form at this site and charge.", "Its H is bonded as at charge +1, and metals nearby trap the two further electrons. Except in Ga-rich films with no In, such forms nearly always lie over their site's form at +1 in HSE06, even with the Fermi level at the conduction edge."], "nuclei": [{"nucleus": "²H of atom 179", "is": "an H on metal", "neighbours_(and_how_many_O_each_metal_has)": "Ga at 1.86 Å (4 O), In at 1.89 Å (6 O); nearest O at 2.55 and 2.62 Å", "C_Q_MHz": {"r²SCAN": 0.058, "LAK": 0.06, "HSE06": 0.062}, "η": {"r²SCAN": 0.21, "LAK": 0.22, "HSE06": 0.2}}, {"nucleus": "¹⁷O of atom 126", "is": "the most changed O within 4 Å", "neighbours_(and_how_many_O_each_metal_has)": "Ga at 1.91 Å (6 O), Ga at 1.98 Å (5 O), In at 2.05 Å (5 O), In at 2.55 Å (6 O)", "from_the_defect_Å": 2.38, "in_the_perfect_film": "Ga at 1.90 Å (6 O), Ga at 1.93 Å (5 O), In at 2.06 Å (6 O)", "moved_from_there_Å": 0.49, "in_the_perfect_film_in_r²SCAN": {"C_Q_MHz": 4.71, "η": 0.15}, "C_Q_MHz": {"r²SCAN": 4.29, "LAK": 4.08, "HSE06": 4.41}, "η": {"r²SCAN": 0.41, "LAK": 0.37, "HSE06": 0.45}}, {"nucleus": "⁷¹Ga of atom 67", "is": "the nearest metal to an H on metal", "neighbours": "O at 1.87, 1.89, 1.90 and 1.93 Å; H at 1.86 Å; nearest metal In at 3.12 Å", "from_the_defect_Å": 1.86, "in_the_perfect_film": "O at 1.81, 1.87, 1.87 and 1.88 Å; nearest metal In at 3.04 Å", "moved_from_there_Å": 0.26, "in_the_perfect_film_in_r²SCAN": {"C_Q_MHz": 30.5, "η": 0.26}, "C_Q_MHz": {"r²SCAN": 9.6, "LAK": 9.6, "HSE06": 10.2}, "η": {"r²SCAN": 0.97, "LAK": 0.98, "HSE06": 0.98}}, {"nucleus": "¹¹⁵In of atom 17", "is": "a metal with a share of the trapped electrons", "neighbours": "O at 2.18, 2.22, 2.37, 2.38 and 2.52 Å; nearest metal Ga at 2.72 Å", "from_the_defect_Å": 3.42, "in_the_perfect_film": "O at 2.10, 2.10, 2.19, 2.23, 2.33 and 2.45 Å; nearest metal Ga at 2.93 Å", "moved_from_there_Å": 0.42, "s_electrons_gained_in_r²SCAN": 0.13, "in_the_perfect_film_in_r²SCAN": {"C_Q_MHz": -169, "η": 0.69}, "C_Q_MHz": {"r²SCAN": -281, "LAK": -295, "HSE06": -304}, "η": {"r²SCAN": 0.63, "LAK": 0.61, "HSE06": 0.61}}, {"nucleus": "⁷¹Ga of atom 55", "is": "a metal with a share of the trapped electrons", "neighbours": "O at 1.91, 1.94 and 1.95 Å; nearest metal In at 2.72 Å", "from_the_defect_Å": 3.99, "in_the_perfect_film": "O at 1.81, 1.83, 1.88 and 1.89 Å; nearest metal In at 3.14 Å", "moved_from_there_Å": 0.22, "s_electrons_gained_in_r²SCAN": 0.1, "in_the_perfect_film_in_r²SCAN": {"C_Q_MHz": -16.2, "η": 0.87}, "C_Q_MHz": {"r²SCAN": -19.3, "LAK": -21.3, "HSE06": -20.2}, "η": {"r²SCAN": 0.83, "LAK": 0.75, "HSE06": 0.81}}], "other_atoms_within_4_Å": {"columns": "the atom (and its neighbours), its distance from the defect in Å, C_Q in MHz in the perfect film in r²SCAN, the same here in r²SCAN, LAK and HSE06, and η here in r²SCAN", "rows": ["In 36 (6 O and 1 H, was 6 O) 1.89 132 184 183 191 0.45", "In 26 (5 O, was 6 O) 2.35 109 187 187 198 0.88", "O 125 (In2Ga) 2.50 6.17 3.16 3.05 3.42 0.98", "O 143 (In3Ga) 2.53 3.38 2.39 2.26 2.46 0.88", "O 102 (In2Ga2) 2.55 -3.17 -3.26 -3.15 -3.32 0.49", "O 86 (In3Ga) 2.84 1.36 -1.04 -0.97 -1.12 0.76", "Ga 65 (5 O) 2.98 7.0 9.6 9.5 9.8 0.34", "O 153 (In2Ga2) 3.00 4.53 -4.51 -4.36 -4.66 0.91", "O 85 (In2Ga) 3.06 4.23 3.97 3.65 4.18 0.28", "O 135 (In3Ga) 3.12 1.62 1.77 1.79 1.72 0.92", "O 177 (In3) 3.15 4.46 3.23 3.01 3.38 0.59", "In 43 (5 O) 3.21 177 -164 -165 -172 0.74", "O 171 (In3) 3.24 6.22 6.48 6.02 6.75 0.20", "O 131 (In2Ga2) 3.41 2.28 -2.74 -2.55 -2.92 0.89", "Ga 59 (6 O) 3.48 23.2 26.8 27.1 27.4 0.54", "In 25 (6 O) 3.51 257 261 259 272 0.33", "O 114 (In4) 3.53 2.60 3.20 2.97 3.40 0.34", "O 138 (In3Ga) 3.76 3.25 -1.39 -1.27 -1.48 0.64", "In 7 (5 O) 3.85 290 -343 -340 -364 0.57", "Ga 56 (5 O) 3.90 9.7 -11.9 -11.9 -12.4 0.88", "O 160 (In2Ga2) 3.97 -1.56 -1.94 -1.76 -1.98 0.62", "O 99 (In4) 3.99 2.84 2.88 2.71 2.99 0.72"]}, "run_times": ["r²SCAN ground state, with core levels and field gradients, in VASP, 2 runs (180 atoms): 553 to 943 s each on 16 vCPUs (AMD EPYC, Intel Xeon).", "LAK ground state, with core levels and field gradients, in VASP (180 atoms): 714 s on 16 vCPUs (Intel Xeon).", "HSE06 ground state, with core levels and field gradients, in VASP (180 atoms): 2,728 s on 16 vCPUs (Intel Xeon)."]}